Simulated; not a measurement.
{"formula": "Mn3Fe4V6O24", "space_group": "P-1", "property": "refractive index and optical absorption", "method": {"name": "r²SCAN+U by independent particles, moved to HSE06's gap, without excitons, local fields, phonons or spin–orbit coupling", "program": "dft", "known_error": "We have no test on magnets, and in our tests on 54 other crystals with direct gaps over 1.2 eV, it missed the refractive index measured below the gap by 3% on average."}, "notes": ["In a magnet one shift for all transitions is crude, and those within an ion's own shell, which colour many such crystals, are missing.", "The onsets share the error of HSE06's gap. In our tests on 44 magnetic insulators of 3d metals, HSE06 missed the measured gap, mostly an edge of absorption, by 0.7 eV on average, and was usually too wide.", "The remaining notes are on the crystal's structure and ground state.", "In our tests on oxides, the gap in r²SCAN with a U missed measured ones by 0.5 eV on average, and was about as often too wide as too narrow.", "r²SCAN+U can choose the wrong magnetic order, or give one to a crystal that really has none."], "structure": {"cell": {"a": 6.695, "b": 8.166, "c": 9.799, "alpha": 105.54, "beta": 106.14, "gamma": 102.47}, "sites": [["Mn", "1a", 0, 0, 0], ["Mn", "2i", 0.2856, 0.8049, 0.2942], ["Fe", "2i", 0.0461, 0.7102, 0.519], ["Fe", "2i", 0.3793, 0.455, 0.1083], ["V", "2i", 0.1026, 0.592, 0.8332], ["V", "2i", 0.2206, 0.1558, 0.7708], ["V", "2i", 0.3966, 0.2337, 0.3694], ["O", "2i", 0.0119, 0.2116, 0.6606], ["O", "2i", 0.0699, 0.5509, 0.6428], ["O", "2i", 0.1303, 0.5319, 0.1523], ["O", "2i", 0.13, 0.8023, 0.9161], ["O", "2i", 0.1824, 0.9395, 0.6906], ["O", "2i", 0.2168, 0.2038, 0.9558], ["O", "2i", 0.2366, 0.2873, 0.4684], ["O", "2i", 0.2559, 0.0246, 0.2342], ["O", "2i", 0.3317, 0.5356, 0.9226], ["O", "2i", 0.3561, 0.7624, 0.5043], ["O", "2i", 0.441, 0.3761, 0.2754], ["O", "2i", 0.4687, 0.2703, 0.7716]], "relaxed_in": "r²SCAN+U (U = 1.7 eV on Mn, 2.5 eV on Fe and 1 eV on V)", "starting_structure": "a calculated one from the Materials Project"}, "values": {"refractive_index_at_long_wavelengths": 2.2, "electronic_permittivity": 4.83, "refractive_index_at_589_nm": 2.35, "refractive_index_at_589_nm_by_polarisation": {"at 31° from c": 2.29, "at 15° from a": 2.35, "nearly perpendicular to the ac plane": 2.4}, "birefringence_at_long_wavelengths": 0.082, "birefringence_at_589_nm": 0.107, "abbe_number": null, "onset_of_direct_absorption_at_1_per_μm_eV": 2.41, "onset_above_band_gap_eV": 0.13, "onset_of_direct_absorption_at_10_per_μm_eV": 3.48, "direct_absorption_at_589_nm_per_μm": 0, "efficiency_of_an_ideal_solar_cell_0.5_μm_thick_by_direct_absorption_percent": 13.5}, "ground_state": {"method": "r²SCAN+U", "program": "dft", "energy_above_hull_meV_per_atom": 0, "magnetic_order": "antiferromagnetic"}, "notes_on_the_results": {"notes": ["Every transition is moved up by 0.84 eV, which makes the least direct gap 2.29 eV, as in HSE06. That is also its band gap.", "The transition across r²SCAN+U's least direct gap is forbidden or nearly so: its Kane energy 2|p|²/m is under 0.01 eV. The first transition at that point whose mean Kane energy is 1 eV or more lies 2.57 eV higher.", "Some polarisation reaches 1 per μm at 2.39 eV, and at 2.53 eV all of them do, a spread of 0.14 eV. The first polarisation lies at 17° from b and the last at 41° from a, 81° apart.", "Up to 9 eV, the mean ε₂, smoothed, has peaks of 0.76 at 2.7 eV and 5.5 at 5.3 eV.", "The mean index rises by 0.1537 from 656 to 486 nm, for an Abbe number of 8.8, which doesn't count, since the crystal absorbs at or near those wavelengths.", "Sunlight (AM1.5G) offers 9.2 mA/cm² above the band gap of 2.29 eV, of which a film 500 nm thick on a mirror, with no reflection at its front, absorbs 7.4. With only the radiative loss of a perfect absorber with that gap, a film's efficiency would be 13.5%."]}, "run_times": {"this_property": ["HSE06 single point with band energies (74 atoms, 6 k-points, bands at 1 k-point, spin-polarised): 89 s on 32 vCPUs (AMD EPYC).", "r²SCAN+U single point with independent-particle optics (74 atoms, 48 k-points, 337 empty bands, spin-polarised): 79 min on 32 vCPUs (AMD EPYC).", "r²SCAN+U single point with independent-particle optics (74 atoms, 48 k-points, 1 k-point for the optics, 222 empty bands, spin-polarised): 9.0 min on 16 vCPUs (AMD EPYC).", "Together these used 45 vCPU-hours."]}}